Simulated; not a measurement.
{"series": "A film of polar (Pca2₁) Hf₀.₅Zr₀.₅O₂ (001), 8 cation planes thick, between W(110) electrodes", "what_changes": "the film's strain in its plane", "about": "These values are gathered from the members' own records, and the series may have further members that aren't given here. A pair of members is compared in the methods that have both. The methods disagree on it if two put it in opposite orders, each by more than any stated margin, and it's otherwise too close to tell if one is within that margin. Signs are counted likewise. A percentage is null where the mean size is within the margin. Agreement between methods doesn't show that they're right.", "quantities": [{"quantity": "the electron barrier at the top electrode, with the polarisation pointing towards it, with HSE06's band edges, in eV", "methods_and_checks": ["Each is a shorted, periodic stack at 0 K, relaxed in r²SCAN+rVV10 in VASP from one domain, with interfaces that the learned potential PET-MAD proposed. The other methods are single points on that structure. The electrodes are strained onto the film, by amounts and in cells that can differ between members. An alloy is one ordered arrangement. A stack with an electrode of pure Fe, Co or Ni has collinear spin, and any other has no spin, even if it's magnetic. A barrier is the distance from the Fermi level to the film's band edge, extrapolated to its outermost cations along the straight line of the electrostatic potential at its middle's atoms, whose slope is the field. In a polar (001) fluorite that line is fitted with a tail from each face, which falls to 31% a plane, so its field is the one that the middle would have without the faces' distortions. The values with HSE06's edges are r²SCAN+rVV10's, moved by HSE06's shift of the edge in the film's bulk, so for one bulk their changes are r²SCAN+rVV10's own. These ideal interfaces miss our marks against measured ones, which are rough, oxidised and full of defects. Our 52 barriers with HSE06's edges are a mean of 0.6 eV (28%) off, counting three that we couldn't calculate as wholly wrong, and their changes between electrodes 0.47 eV (94%), with 71% of signs right. In GaN the Fermi level always came out too near the valence band, by up to 1.2 eV. In our own tests, HSE06 in the whole stack differed from its edges alone by a mean of 0.15 eV, and by up to 0.7 (25%). An electrode twice as thick moved two stacks' barriers by up to 0.07 eV (3%), and Quantum ESPRESSO matched VASP's PBEsol barriers to a mean of 0.01 eV (under 1%). Faces of nearly the same energy can have very different barriers, and the search can miss a lower one. Between HfO₂, Hf₀.₅Zr₀.₅O₂ and ZrO₂ on one electrode, beyond the usual shift between those films, 30% of the barriers differed by over 0.25 eV (14% of their mean), and the worst by 2.5 eV, which can reverse the change on switching. So such a difference may come from the face that was found, and not from the film or electrode."], "members": [{"member": "at −2% strain", "HSE06's edges on r²SCAN+rVV10's line-up": 2.44}, {"member": "at −1% strain", "HSE06's edges on r²SCAN+rVV10's line-up": 2.45}, {"member": "at the polar bulk's lattice", "HSE06's edges on r²SCAN+rVV10's line-up": 2.46}, {"member": "at +1% strain", "HSE06's edges on r²SCAN+rVV10's line-up": 2.47}, {"member": "at +2% strain", "HSE06's edges on r²SCAN+rVV10's line-up": 2.48}]}, {"quantity": "the electron barrier at the top electrode, with the polarisation pointing towards it, in eV", "methods_and_checks": ["Each is a shorted, periodic stack at 0 K, relaxed in r²SCAN+rVV10 in VASP from one domain, with interfaces that the learned potential PET-MAD proposed. The other methods are single points on that structure. The electrodes are strained onto the film, by amounts and in cells that can differ between members. An alloy is one ordered arrangement. A stack with an electrode of pure Fe, Co or Ni has collinear spin, and any other has no spin, even if it's magnetic. A barrier is the distance from the Fermi level to the film's band edge, extrapolated to its outermost cations along the straight line of the electrostatic potential at its middle's atoms, whose slope is the field. In a polar (001) fluorite that line is fitted with a tail from each face, which falls to 31% a plane, so its field is the one that the middle would have without the faces' distortions. These ideal interfaces miss our marks against measured ones, which are rough, oxidised and full of defects. Our 52 barriers with HSE06's edges are a mean of 0.6 eV (28%) off, counting three that we couldn't calculate as wholly wrong, and their changes between electrodes 0.47 eV (94%), with 71% of signs right. In GaN the Fermi level always came out too near the valence band, by up to 1.2 eV. In our own tests, HSE06 in the whole stack differed from its edges alone by a mean of 0.15 eV, and by up to 0.7 (25%). An electrode twice as thick moved two stacks' barriers by up to 0.07 eV (3%), and Quantum ESPRESSO matched VASP's PBEsol barriers to a mean of 0.01 eV (under 1%). Faces of nearly the same energy can have very different barriers, and the search can miss a lower one. Between HfO₂, Hf₀.₅Zr₀.₅O₂ and ZrO₂ on one electrode, beyond the usual shift between those films, 30% of the barriers differed by over 0.25 eV (14% of their mean), and the worst by 2.5 eV, which can reverse the change on switching. So such a difference may come from the face that was found, and not from the film or electrode."], "members": [{"member": "at −2% strain", "r²SCAN+rVV10": 2.02, "PBEsol": 1.72, "LDA": 1.67, "RPBE": 1.81, "TASK": 2.39}, {"member": "at −1% strain", "r²SCAN+rVV10": 2.03, "PBEsol": 1.73, "LDA": 1.67, "RPBE": 1.81, "TASK": 2.39}, {"member": "at the polar bulk's lattice", "r²SCAN+rVV10": 2.04, "PBEsol": 1.74, "LDA": 1.69, "RPBE": 1.82, "TASK": 2.4}, {"member": "at +1% strain", "r²SCAN+rVV10": 2.04, "PBEsol": 1.76, "LDA": 1.7, "RPBE": 1.83, "TASK": 2.41}, {"member": "at +2% strain", "r²SCAN+rVV10": 2.05, "PBEsol": 1.78, "LDA": 1.72, "RPBE": 1.84, "TASK": 2.41}], "agreement": {"margin": 0.05, "all methods": {"on_each_member's_sign": {"agree": 5, "disagree": 0}, "on_each_pair's_order": {"agree": 0, "disagree": 0, "too_close_to_tell": 10}}, "PBEsol against r²SCAN+rVV10": {"on_each_member's_sign": {"agree": 5, "disagree": 0}, "on_each_pair's_order": {"agree": 0, "disagree": 0, "too_close_to_tell": 10}, "mean_difference": -0.29, "mean_absolute_difference_as_percent_of_the_mean_size": 14.2, "mean_absolute_difference_in_changes_between_members_as_percent_of_their_mean_size": null}, "LDA against r²SCAN+rVV10": {"on_each_member's_sign": {"agree": 5, "disagree": 0}, "on_each_pair's_order": {"agree": 0, "disagree": 0, "too_close_to_tell": 10}, "mean_difference": -0.346, "mean_absolute_difference_as_percent_of_the_mean_size": 17.0, "mean_absolute_difference_in_changes_between_members_as_percent_of_their_mean_size": null}, "RPBE against r²SCAN+rVV10": {"on_each_member's_sign": {"agree": 5, "disagree": 0}, "on_each_pair's_order": {"agree": 0, "disagree": 0, "too_close_to_tell": 10}, "mean_difference": -0.214, "mean_absolute_difference_as_percent_of_the_mean_size": 10.5, "mean_absolute_difference_in_changes_between_members_as_percent_of_their_mean_size": null}, "TASK against r²SCAN+rVV10": {"on_each_member's_sign": {"agree": 5, "disagree": 0}, "on_each_pair's_order": {"agree": 0, "disagree": 0, "too_close_to_tell": 10}, "mean_difference": 0.364, "mean_absolute_difference_as_percent_of_the_mean_size": 17.9, "mean_absolute_difference_in_changes_between_members_as_percent_of_their_mean_size": null}}}, {"quantity": "the electron barrier at the top electrode, with the polarisation pointing away from it, with HSE06's band edges, in eV", "methods_and_checks": ["Each is a shorted, periodic stack at 0 K, relaxed in r²SCAN+rVV10 in VASP from one domain, with interfaces that the learned potential PET-MAD proposed. The other methods are single points on that structure. The electrodes are strained onto the film, by amounts and in cells that can differ between members. An alloy is one ordered arrangement. A stack with an electrode of pure Fe, Co or Ni has collinear spin, and any other has no spin, even if it's magnetic. A barrier is the distance from the Fermi level to the film's band edge, extrapolated to its outermost cations along the straight line of the electrostatic potential at its middle's atoms, whose slope is the field. In a polar (001) fluorite that line is fitted with a tail from each face, which falls to 31% a plane, so its field is the one that the middle would have without the faces' distortions. The values with HSE06's edges are r²SCAN+rVV10's, moved by HSE06's shift of the edge in the film's bulk, so for one bulk their changes are r²SCAN+rVV10's own. These ideal interfaces miss our marks against measured ones, which are rough, oxidised and full of defects. Our 52 barriers with HSE06's edges are a mean of 0.6 eV (28%) off, counting three that we couldn't calculate as wholly wrong, and their changes between electrodes 0.47 eV (94%), with 71% of signs right. In GaN the Fermi level always came out too near the valence band, by up to 1.2 eV. In our own tests, HSE06 in the whole stack differed from its edges alone by a mean of 0.15 eV, and by up to 0.7 (25%). An electrode twice as thick moved two stacks' barriers by up to 0.07 eV (3%), and Quantum ESPRESSO matched VASP's PBEsol barriers to a mean of 0.01 eV (under 1%). Faces of nearly the same energy can have very different barriers, and the search can miss a lower one. Between HfO₂, Hf₀.₅Zr₀.₅O₂ and ZrO₂ on one electrode, beyond the usual shift between those films, 30% of the barriers differed by over 0.25 eV (14% of their mean), and the worst by 2.5 eV, which can reverse the change on switching. So such a difference may come from the face that was found, and not from the film or electrode."], "members": [{"member": "at −2% strain", "HSE06's edges on r²SCAN+rVV10's line-up": 2.04}, {"member": "at −1% strain", "HSE06's edges on r²SCAN+rVV10's line-up": 2.05}, {"member": "at the polar bulk's lattice", "HSE06's edges on r²SCAN+rVV10's line-up": 1.98}, {"member": "at +1% strain", "HSE06's edges on r²SCAN+rVV10's line-up": 1.94}, {"member": "at +2% strain", "HSE06's edges on r²SCAN+rVV10's line-up": 1.85}]}, {"quantity": "the electron barrier at the top electrode, with the polarisation pointing away from it, in eV", "methods_and_checks": ["Each is a shorted, periodic stack at 0 K, relaxed in r²SCAN+rVV10 in VASP from one domain, with interfaces that the learned potential PET-MAD proposed. The other methods are single points on that structure. The electrodes are strained onto the film, by amounts and in cells that can differ between members. An alloy is one ordered arrangement. A stack with an electrode of pure Fe, Co or Ni has collinear spin, and any other has no spin, even if it's magnetic. A barrier is the distance from the Fermi level to the film's band edge, extrapolated to its outermost cations along the straight line of the electrostatic potential at its middle's atoms, whose slope is the field. In a polar (001) fluorite that line is fitted with a tail from each face, which falls to 31% a plane, so its field is the one that the middle would have without the faces' distortions. These ideal interfaces miss our marks against measured ones, which are rough, oxidised and full of defects. Our 52 barriers with HSE06's edges are a mean of 0.6 eV (28%) off, counting three that we couldn't calculate as wholly wrong, and their changes between electrodes 0.47 eV (94%), with 71% of signs right. In GaN the Fermi level always came out too near the valence band, by up to 1.2 eV. In our own tests, HSE06 in the whole stack differed from its edges alone by a mean of 0.15 eV, and by up to 0.7 (25%). An electrode twice as thick moved two stacks' barriers by up to 0.07 eV (3%), and Quantum ESPRESSO matched VASP's PBEsol barriers to a mean of 0.01 eV (under 1%). Faces of nearly the same energy can have very different barriers, and the search can miss a lower one. Between HfO₂, Hf₀.₅Zr₀.₅O₂ and ZrO₂ on one electrode, beyond the usual shift between those films, 30% of the barriers differed by over 0.25 eV (14% of their mean), and the worst by 2.5 eV, which can reverse the change on switching. So such a difference may come from the face that was found, and not from the film or electrode."], "members": [{"member": "at −2% strain", "r²SCAN+rVV10": 1.63, "PBEsol": 1.36, "LDA": 1.31, "RPBE": 1.44, "TASK": 1.96}, {"member": "at −1% strain", "r²SCAN+rVV10": 1.63, "PBEsol": 1.36, "LDA": 1.31, "RPBE": 1.43, "TASK": 1.95}, {"member": "at the polar bulk's lattice", "r²SCAN+rVV10": 1.56, "PBEsol": 1.3, "LDA": 1.25, "RPBE": 1.37, "TASK": 1.88}, {"member": "at +1% strain", "r²SCAN+rVV10": 1.51, "PBEsol": 1.26, "LDA": 1.21, "RPBE": 1.33, "TASK": 1.83}, {"member": "at +2% strain", "r²SCAN+rVV10": 1.42, "PBEsol": 1.18, "LDA": 1.13, "RPBE": 1.23, "TASK": 1.74}], "agreement": {"margin": 0.05, "all methods": {"on_each_member's_sign": {"agree": 5, "disagree": 0}, "on_each_pair's_order": {"agree": 8, "disagree": 0, "too_close_to_tell": 2}}, "PBEsol against r²SCAN+rVV10": {"on_each_member's_sign": {"agree": 5, "disagree": 0}, "on_each_pair's_order": {"agree": 8, "disagree": 0, "too_close_to_tell": 2}, "mean_difference": -0.258, "mean_absolute_difference_as_percent_of_the_mean_size": 16.6, "mean_absolute_difference_in_changes_between_members_as_percent_of_their_mean_size": 14.8}, "LDA against r²SCAN+rVV10": {"on_each_member's_sign": {"agree": 5, "disagree": 0}, "on_each_pair's_order": {"agree": 8, "disagree": 0, "too_close_to_tell": 2}, "mean_difference": -0.308, "mean_absolute_difference_as_percent_of_the_mean_size": 19.9, "mean_absolute_difference_in_changes_between_members_as_percent_of_their_mean_size": 14.8}, "RPBE against r²SCAN+rVV10": {"on_each_member's_sign": {"agree": 5, "disagree": 0}, "on_each_pair's_order": {"agree": 8, "disagree": 0, "too_close_to_tell": 2}, "mean_difference": -0.19, "mean_absolute_difference_as_percent_of_the_mean_size": 12.3, "mean_absolute_difference_in_changes_between_members_as_percent_of_their_mean_size": 7.4}, "TASK against r²SCAN+rVV10": {"on_each_member's_sign": {"agree": 5, "disagree": 0}, "on_each_pair's_order": {"agree": 8, "disagree": 0, "too_close_to_tell": 2}, "mean_difference": 0.322, "mean_absolute_difference_as_percent_of_the_mean_size": 20.8, "mean_absolute_difference_in_changes_between_members_as_percent_of_their_mean_size": 3.7}}}, {"quantity": "the upward polarisation in the film's middle, as a share of the bulk's at the same strain, after relaxing from the upward state", "methods_and_checks": ["Each is a shorted, periodic stack at 0 K, relaxed in r²SCAN+rVV10 in VASP from one domain, with interfaces that the learned potential PET-MAD proposed. The other methods are single points on that structure. The electrodes are strained onto the film, by amounts and in cells that can differ between members. An alloy is one ordered arrangement. A stack with an electrode of pure Fe, Co or Ni has collinear spin, and any other has no spin, even if it's magnetic. The barriers' changes on switching also miss our mark. Eight are a mean of 0.7 eV (130%) from measured ones, which is worse than guessing no change. SrRuO₃'s screening length on BaTiO₃ is 2.1 and 3.4 times two measured ones. An electrode twice as thick moved two stacks' changes by 0.05 eV (14 and 10%). Faces of nearly the same energy can have very different barriers, and the search can miss a lower one. Between HfO₂, Hf₀.₅Zr₀.₅O₂ and ZrO₂ on one electrode, beyond the usual shift between those films, 30% of the barriers differed by over 0.25 eV (14% of their mean), and the worst by 2.5 eV, which can reverse the change on switching. So such a difference may come from the face that was found, and not from the film or electrode."], "members": [{"member": "at −2% strain", "r²SCAN+rVV10": 1.04}, {"member": "at −1% strain", "r²SCAN+rVV10": 1.05}, {"member": "at the polar bulk's lattice", "r²SCAN+rVV10": 1.07}, {"member": "at +1% strain", "r²SCAN+rVV10": 1.1}, {"member": "at +2% strain", "r²SCAN+rVV10": 1.14}]}, {"quantity": "the top electrode's electron barrier with the polarisation pointing away from it, less that with it pointing towards it, in eV", "methods_and_checks": ["Each is a shorted, periodic stack at 0 K, relaxed in r²SCAN+rVV10 in VASP from one domain, with interfaces that the learned potential PET-MAD proposed. The other methods are single points on that structure. The electrodes are strained onto the film, by amounts and in cells that can differ between members. An alloy is one ordered arrangement. A stack with an electrode of pure Fe, Co or Ni has collinear spin, and any other has no spin, even if it's magnetic. A barrier is the distance from the Fermi level to the film's band edge, extrapolated to its outermost cations along the straight line of the electrostatic potential at its middle's atoms, whose slope is the field. In a polar (001) fluorite that line is fitted with a tail from each face, which falls to 31% a plane, so its field is the one that the middle would have without the faces' distortions. A cubic electrode on a perovskite starts from one registry in both polarities, and otherwise each polarity has its own lowest interfaces. A change in their bonding can outweigh the imperfect screening, and reverse the sign. The barriers' changes on switching also miss our mark. Eight are a mean of 0.7 eV (130%) from measured ones, which is worse than guessing no change. SrRuO₃'s screening length on BaTiO₃ is 2.1 and 3.4 times two measured ones. An electrode twice as thick moved two stacks' changes by 0.05 eV (14 and 10%). Faces of nearly the same energy can have very different barriers, and the search can miss a lower one. Between HfO₂, Hf₀.₅Zr₀.₅O₂ and ZrO₂ on one electrode, beyond the usual shift between those films, 30% of the barriers differed by over 0.25 eV (14% of their mean), and the worst by 2.5 eV, which can reverse the change on switching. So such a difference may come from the face that was found, and not from the film or electrode."], "members": [{"member": "at −2% strain", "r²SCAN+rVV10": -0.39, "PBEsol": -0.36, "LDA": -0.36, "RPBE": -0.37, "TASK": -0.43}, {"member": "at −1% strain", "r²SCAN+rVV10": -0.4, "PBEsol": -0.37, "LDA": -0.36, "RPBE": -0.38, "TASK": -0.43}, {"member": "at the polar bulk's lattice", "r²SCAN+rVV10": -0.48, "PBEsol": -0.44, "LDA": -0.43, "RPBE": -0.45, "TASK": -0.51}, {"member": "at +1% strain", "r²SCAN+rVV10": -0.53, "PBEsol": -0.5, "LDA": -0.49, "RPBE": -0.51, "TASK": -0.57}, {"member": "at +2% strain", "r²SCAN+rVV10": -0.63, "PBEsol": -0.6, "LDA": -0.59, "RPBE": -0.61, "TASK": -0.68}], "agreement": {"margin": 0.05, "all methods": {"on_each_member's_sign": {"agree": 5, "disagree": 0}, "on_each_pair's_order": {"agree": 8, "disagree": 0, "too_close_to_tell": 2}}, "PBEsol against r²SCAN+rVV10": {"on_each_member's_sign": {"agree": 5, "disagree": 0}, "on_each_pair's_order": {"agree": 8, "disagree": 0, "too_close_to_tell": 2}, "mean_difference": 0.032, "mean_absolute_difference_as_percent_of_the_mean_size": 6.6, "mean_absolute_difference_in_changes_between_members_as_percent_of_their_mean_size": 3.3}, "LDA against r²SCAN+rVV10": {"on_each_member's_sign": {"agree": 5, "disagree": 0}, "on_each_pair's_order": {"agree": 8, "disagree": 0, "too_close_to_tell": 2}, "mean_difference": 0.04, "mean_absolute_difference_as_percent_of_the_mean_size": 8.2, "mean_absolute_difference_in_changes_between_members_as_percent_of_their_mean_size": 6.6}, "RPBE against r²SCAN+rVV10": {"on_each_member's_sign": {"agree": 5, "disagree": 0}, "on_each_pair's_order": {"agree": 8, "disagree": 0, "too_close_to_tell": 2}, "mean_difference": 0.022, "mean_absolute_difference_as_percent_of_the_mean_size": 4.5, "mean_absolute_difference_in_changes_between_members_as_percent_of_their_mean_size": 3.3}, "TASK against r²SCAN+rVV10": {"on_each_member's_sign": {"agree": 5, "disagree": 0}, "on_each_pair's_order": {"agree": 8, "disagree": 0, "too_close_to_tell": 2}, "mean_difference": -0.038, "mean_absolute_difference_as_percent_of_the_mean_size": 7.8, "mean_absolute_difference_in_changes_between_members_as_percent_of_their_mean_size": 8.2}}}, {"quantity": "the top electrode's effective screening length, in Å", "methods_and_checks": ["Each is a shorted, periodic stack at 0 K, relaxed in r²SCAN+rVV10 in VASP from one domain, with interfaces that the learned potential PET-MAD proposed. The other methods are single points on that structure. The electrodes are strained onto the film, by amounts and in cells that can differ between members. An alloy is one ordered arrangement. A stack with an electrode of pure Fe, Co or Ni has collinear spin, and any other has no spin, even if it's magnetic. A barrier is the distance from the Fermi level to the film's band edge, extrapolated to its outermost cations along the straight line of the electrostatic potential at its middle's atoms, whose slope is the field. In a polar (001) fluorite that line is fitted with a tail from each face, which falls to 31% a plane, so its field is the one that the middle would have without the faces' distortions. The effective screening length is ε₀ times the barrier's change on switching, over the displacement field's. A cubic electrode on a perovskite starts from one registry in both polarities, and otherwise each polarity has its own lowest interfaces. A change in their bonding can outweigh the imperfect screening, and reverse the sign. The barriers' changes on switching also miss our mark. Eight are a mean of 0.7 eV (130%) from measured ones, which is worse than guessing no change. SrRuO₃'s screening length on BaTiO₃ is 2.1 and 3.4 times two measured ones. An electrode twice as thick moved two stacks' changes by 0.05 eV (14 and 10%). Faces of nearly the same energy can have very different barriers, and the search can miss a lower one. Between HfO₂, Hf₀.₅Zr₀.₅O₂ and ZrO₂ on one electrode, beyond the usual shift between those films, 30% of the barriers differed by over 0.25 eV (14% of their mean), and the worst by 2.5 eV, which can reverse the change on switching. So such a difference may come from the face that was found, and not from the film or electrode."], "members": [{"member": "at −2% strain", "r²SCAN+rVV10": -0.027}, {"member": "at −1% strain", "r²SCAN+rVV10": -0.029}, {"member": "at the polar bulk's lattice", "r²SCAN+rVV10": -0.035}, {"member": "at +1% strain", "r²SCAN+rVV10": -0.041}, {"member": "at +2% strain", "r²SCAN+rVV10": -0.05}]}, {"quantity": "the field along the polarisation, in MV/cm", "methods_and_checks": ["Each is a shorted, periodic stack at 0 K, relaxed in r²SCAN+rVV10 in VASP from one domain, with interfaces that the learned potential PET-MAD proposed. The other methods are single points on that structure. The electrodes are strained onto the film, by amounts and in cells that can differ between members. An alloy is one ordered arrangement. A stack with an electrode of pure Fe, Co or Ni has collinear spin, and any other has no spin, even if it's magnetic. A barrier is the distance from the Fermi level to the film's band edge, extrapolated to its outermost cations along the straight line of the electrostatic potential at its middle's atoms, whose slope is the field. In a polar (001) fluorite that line is fitted with a tail from each face, which falls to 31% a plane, so its field is the one that the middle would have without the faces' distortions. A cubic electrode on a perovskite starts from one registry in both polarities, and otherwise each polarity has its own lowest interfaces. A change in their bonding can outweigh the imperfect screening, and reverse the sign. The barriers' changes on switching also miss our mark. Eight are a mean of 0.7 eV (130%) from measured ones, which is worse than guessing no change. SrRuO₃'s screening length on BaTiO₃ is 2.1 and 3.4 times two measured ones. An electrode twice as thick moved two stacks' changes by 0.05 eV (14 and 10%). Faces of nearly the same energy can have very different barriers, and the search can miss a lower one. Between HfO₂, Hf₀.₅Zr₀.₅O₂ and ZrO₂ on one electrode, beyond the usual shift between those films, 30% of the barriers differed by over 0.25 eV (14% of their mean), and the worst by 2.5 eV, which can reverse the change on switching. So such a difference may come from the face that was found, and not from the film or electrode."], "members": [{"member": "at −2% strain", "r²SCAN+rVV10": 2.21, "PBEsol": 2.02, "LDA": 1.99, "RPBE": 2.08, "TASK": 2.41}, {"member": "at −1% strain", "r²SCAN+rVV10": 2.25, "PBEsol": 2.07, "LDA": 2.04, "RPBE": 2.14, "TASK": 2.43}, {"member": "at the polar bulk's lattice", "r²SCAN+rVV10": 2.71, "PBEsol": 2.51, "LDA": 2.47, "RPBE": 2.58, "TASK": 2.92}, {"member": "at +1% strain", "r²SCAN+rVV10": 3.05, "PBEsol": 2.85, "LDA": 2.8, "RPBE": 2.9, "TASK": 3.29}, {"member": "at +2% strain", "r²SCAN+rVV10": 3.64, "PBEsol": 3.45, "LDA": 3.39, "RPBE": 3.51, "TASK": 3.91}], "agreement": {"margin": 0.3, "all methods": {"on_each_member's_sign": {"agree": 5, "disagree": 0}, "on_each_pair's_order": {"agree": 9, "disagree": 0, "too_close_to_tell": 1}}, "PBEsol against r²SCAN+rVV10": {"on_each_member's_sign": {"agree": 5, "disagree": 0}, "on_each_pair's_order": {"agree": 9, "disagree": 0, "too_close_to_tell": 1}, "mean_difference": -0.192, "mean_absolute_difference_as_percent_of_the_mean_size": 6.9, "mean_absolute_difference_in_changes_between_members_as_percent_of_their_mean_size": 1.4}, "LDA against r²SCAN+rVV10": {"on_each_member's_sign": {"agree": 5, "disagree": 0}, "on_each_pair's_order": {"agree": 9, "disagree": 0, "too_close_to_tell": 1}, "mean_difference": -0.234, "mean_absolute_difference_as_percent_of_the_mean_size": 8.4, "mean_absolute_difference_in_changes_between_members_as_percent_of_their_mean_size": 3.0}, "RPBE against r²SCAN+rVV10": {"on_each_member's_sign": {"agree": 5, "disagree": 0}, "on_each_pair's_order": {"agree": 9, "disagree": 0, "too_close_to_tell": 1}, "mean_difference": -0.13, "mean_absolute_difference_as_percent_of_the_mean_size": 4.7, "mean_absolute_difference_in_changes_between_members_as_percent_of_their_mean_size": 2.2}, "TASK against r²SCAN+rVV10": {"on_each_member's_sign": {"agree": 5, "disagree": 0}, "on_each_pair's_order": {"agree": 9, "disagree": 0, "too_close_to_tell": 1}, "mean_difference": 0.22, "mean_absolute_difference_as_percent_of_the_mean_size": 7.9, "mean_absolute_difference_in_changes_between_members_as_percent_of_their_mean_size": 6.0}}}]}